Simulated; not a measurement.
{"material": "amorphous In₄₈Sn₄₅Ga₇ oxide", "nominal_atomic_percent": {"Ga": 2.57, "In": 17.61, "O": 63.3, "Sn": 16.51}, "how_its_cells_were_made": "The learned potential PET-MAD-S 1.6 cooled 6 melts of about 100 atoms (starting temperature 3300 to 3900 K) at 79 to 220 K/ps, with its pressure corrected to DFT's, to 45% of their starting temperature, and then to 300 K in a few ps. VASP, in r²SCAN+rVV10 without spin, then relaxed each glass's atoms and volume at 0 K. Springs kept the hot anions from pairing. So fast a quench leaves more disorder than a real glass has, and the composition may really crystallise or unmix.", "cell": "Number 4 of 6. One cell's values scatter about the glass's.", "atoms_in_the_cell": {"Ga": 2, "In": 18, "O": 64, "Sn": 17}, "structure": {"method": "A learned potential's quench, last relaxed in r²SCAN+rVV10 by our DFT code.", "cubic_cell_side_angstrom": 10.864, "positions_angstrom": {"Ga": [[0.36, 7.54, 6.97], [1.58, 3.65, 7.67]], "In": [[8.54, 2.1, 9.81], [7.69, 5.8, 2.03], [5.92, 3.05, 4.66], [7.43, 0.21, 4.33], [7.13, 5.59, 9.5], [6.3, 0.04, 8.11], [6.06, 7.61, 4.47], [0.07, 6.06, 1.32], [0.96, 0.34, 4.26], [2.28, 6.04, 9.67], [9.73, 8.16, 4.0], [3.62, 1.31, 6.29], [5.81, 3.18, 1.22], [8.92, 2.03, 6.63], [2.91, 3.02, 2.64], [1.73, 8.67, 2.11], [2.37, 6.36, 4.25], [4.13, 5.36, 6.9]], "O": [[8.25, 4.19, 7.09], [0.68, 6.26, 8.35], [7.8, 9.05, 4.57], [7.46, 3.75, 2.48], [10.69, 3.47, 6.73], [8.75, 0.87, 2.64], [4.25, 0.21, 1.25], [8.39, 6.61, 3.81], [6.11, 10.39, 2.86], [3.49, 7.28, 8.02], [7.68, 0.04, 6.47], [10.56, 9.8, 3.05], [7.06, 1.65, 0.42], [7.17, 7.16, 6.32], [6.38, 5.02, 4.85], [4.2, 6.74, 5.37], [4.67, 9.22, 4.75], [1.25, 7.59, 0.16], [8.7, 4.18, 9.75], [10.01, 8.66, 6.04], [4.51, 2.58, 10.46], [5.63, 4.92, 8.36], [1.74, 7.74, 5.72], [6.24, 5.16, 0.52], [1.49, 0.57, 9.47], [10.04, 9.47, 10.43], [7.94, 9.42, 8.55], [10.55, 0.58, 5.86], [2.79, 1.59, 4.24], [2.46, 10.39, 6.41], [0.38, 3.67, 9.17], [0.67, 9.17, 8.09], [6.08, 7.15, 2.44], [1.86, 1.96, 7.12], [8.81, 6.74, 8.84], [2.16, 2.11, 0.88], [2.49, 10.02, 3.46], [4.3, 1.1, 8.37], [0.51, 7.13, 3.08], [9.56, 4.34, 4.3], [4.66, 3.24, 6.5], [3.22, 7.25, 2.55], [7.94, 2.23, 4.76], [5.13, 9.21, 7.52], [6.9, 2.05, 8.39], [1.69, 4.57, 3.41], [3.18, 9.56, 9.97], [9.03, 6.89, 0.83], [10.16, 4.02, 1.55], [0.19, 2.26, 3.67], [8.01, 9.68, 0.89], [4.97, 2.18, 2.91], [3.1, 4.31, 8.55], [9.75, 1.19, 8.33], [10.06, 1.59, 0.36], [1.12, 10.32, 0.98], [6.5, 7.57, 10.07], [1.56, 4.9, 0.44], [5.37, 0.93, 5.14], [4.28, 4.5, 2.15], [5.69, 10.17, 10.01], [3.98, 6.88, 10.56], [10.04, 6.08, 6.34], [2.06, 4.71, 6.05]], "Sn": [[5.05, 3.02, 8.56], [0.54, 3.88, 4.91], [6.3, 10.75, 0.93], [4.27, 0.12, 3.5], [0.69, 0.35, 7.57], [9.85, 5.01, 8.18], [0.57, 3.12, 0.22], [8.23, 5.47, 5.52], [1.15, 9.37, 10.03], [9.16, 2.82, 2.97], [9.89, 10.63, 1.29], [4.75, 8.38, 9.36], [4.6, 6.29, 1.45], [3.51, 8.64, 6.31], [8.42, 8.29, 10.19], [8.15, 8.9, 6.65], [3.34, 0.81, 10.39]]}}, "density": {"method": "The volume that VASP's r²SCAN+rVV10 gave after the learned potential's quench.", "known_error": "It was 4% from the measured density (root mean square) in 45 oxide glasses and dense films.", "g_per_cm3": 6.8}, "thermal_conductivity": {"method": "Calculated by the harmonic theory of Allen and Feldman, in r²SCAN+rVV10 without spin, by our plane-wave PAW DFT code. That relaxed the cell's atoms again at its volume, to 0.003 eV/Å, and found its force constants by perturbation theory, at 500 eV and Γ. They were interpolated to 4×4×4 wavevectors, with the long-ranged forces of the Born charges. A mode's diffusivity sums its couplings to the others by the heat flux, and we gave that sum's delta function a Gaussian's standard deviation of 1 meV, which is four spacings of the lower half of the modes. The modes have Bose–Einstein statistics, and the structure is frozen at every temperature. Anharmonicity, the long free paths of sound waves, any electrons' heat and a film's interfaces are left out.", "known_error": "It usually reads low, and it failed its check on films. For about 55 bulk oxide glasses at room temperature, it gave a median 0.8 of the measured value, and 0.65 to 1.1 for eight in ten. About a quarter of those were measured as diffusivities, which we multiplied by our own heat capacities. For 19 oxide and nitride films the median was 0.8 too, but that range was 0.5 to 1.6, and it predicted the changes between one laboratory's films no better than assuming none. In–Zn and In–Ga–Zn oxides read 0.45 to 0.75, and no oxide of Hf or Zr could be checked. Other temperatures are nearly unchecked, and the cold values can be much lower still, as Si₃N₄'s was at 100 K.", "at_300_k_w_per_m_k": 0.839, "along_x_y_and_z_at_300_k_w_per_m_k": [0.871, 0.867, 0.778], "by_temperature_w_per_m_k": {"100 K": 0.451, "150 K": 0.604, "200 K": 0.712, "250 K": 0.787, "300 K": 0.839, "400 K": 0.901, "500 K": 0.936, "600 K": 0.956}}, "dielectric_response": {"method": "Perturbation theory in r²SCAN+rVV10 by our DFT code, on a shifted 2×2×2 mesh, with the ions' part from the harmonic modes at Γ. One soft mode can dominate that part in a cell.", "known_error": "These weren't themselves checked against measurements. In 356 oxide cells both constants were a median 2% above those of a method in VASP, whose static constant erred by about 25% against measured oxides. That one was 1.6 to 1.8 times too high for five of nine films with much La or Zr, and only 0.4 to 0.6 of the four highest measured constants, those of Nb₂O₅, SrTa₂O₆, LaLuO₃ and a bismuth borate.", "electronic_dielectric_constant": 4.45, "static_dielectric_constant": 14.6, "mean_born_charges_e": {"Ga": 3.15, "In": 3.33, "O": -2.12, "Sn": 4.09}}, "notes_on_the_results": {"remarks": ["1 of the 6 melts showed Bragg peaks at first, and ended amorphous only when cooled again, faster."]}, "run_times": ["r²SCAN+rVV10 relaxation, perturbation theory with a field and Allen–Feldman sums in our DFT code (101 atoms): 801 s on 16 vCPUs (AMD EPYC)."]}